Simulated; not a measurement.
{"formula": "SrPt2GeSi", "space_group": "P4/nmm", "property": "relaxed structure and formation energy", "method": {"name": "r²SCAN", "program": "our DFT code", "known_error": "On alloys and other crystals with few anions or none in our tests, it missed measured formation enthalpies by 0.05 eV per atom and volumes by 1.5% on average. Its competing phases and elements may have used any of our builds. Put on one zero, their energies agreed within 0.13 meV per atom in nine of ten, but about one magnetic run in fifty ended in another state."}, "notes": ["A learned potential took the relaxation's first steps, and DFT finished it. No distortion of lower symmetry was looked for, except any that an order of spins or orbitals brings, so the crystal may be unstable against one.", "The values with spin–orbit coupling rest on a further run, with no atom moved. All the others leave it out. In our tests on six compounds, our DFT code and VASP differed by 0.01 eV per atom on average in the coupling's effect on the formation energy.", "The hull is built from a list of measured and predicted phases of these elements, in the same method. Most of those were relaxed by a learned potential and then loosely by DFT, which in a few left the potential's cell as it was.", "In our tests the cohesive energies of 22 transition metals missed by 0.4 eV per atom on average, and a compound carries its elements' errors in proportion.", "The states at the Fermi level are averaged over about 0.1 eV.", "A label such as Pt1 counts that element's sites, in the structure's order.", "The formation energy is relative to fcc Sr (ferromagnetic in r²SCAN, unlike the real metal; the moments lower that metal by about 8 meV per Sr atom), fcc Pt, diamond Ge and diamond Si."], "structure": {"origin_choice": 2, "cell": {"a": 4.32, "c": 10.191}, "sites": [["Sr", "2c", 0.25, 0.25, 0.2561], ["Pt", "2a", 0.75, 0.25, 0], ["Pt", "2c", 0.25, 0.25, 0.614], ["Ge", "2c", 0.25, 0.25, 0.8683], ["Si", "2b", 0.75, 0.25, 0.5]], "relaxed_in": "r²SCAN", "before_relaxation": {"source": "a calculated one from the Open Quantum Materials Database", "space_group": "P4/nmm", "origin_choice": 2, "cell": {"a": 4.362, "c": 10.216}, "sites": [["Sr", "2c", 0.25, 0.25, 0.2563], ["Pt", "2a", 0.75, 0.25, 0], ["Pt", "2c", 0.25, 0.25, 0.6133], ["Ge", "2c", 0.25, 0.25, 0.8682], ["Si", "2b", 0.75, 0.25, 0.5]]}}, "values": {"formation_energy_eV_per_atom": -0.911, "energy_above_hull_meV_per_atom": 20, "cohesive_energy_eV_per_atom": 5.25, "band_gap_eV": 0.0, "states_at_fermi_level_per_eV_per_atom": 0.41, "unenhanced_sommerfeld_coefficient_mJ_per_K2_per_mol_of_atoms": 0.96, "density_g_per_cm3": 10.1, "volume_Å3_per_atom": 19.02, "magnetic_order": "none", "formation_energy_with_spin_orbit_eV_per_atom": -0.894, "band_gap_with_spin_orbit_eV": 0.0, "states_at_fermi_level_with_spin_orbit_per_eV_per_atom": 0.42, "dimensions_of_bonding": 3, "is_polar": false, "nearest_neighbours_Å": {"Pt–Si": 2.45, "Pt–Ge": 2.54, "Sr–Si": 3.29}, "neighbours": {"Sr": "4 Si at 3.29 Å, 4 Ge at 3.31 Å and 8 Pt (4 at 3.33 and 4 at 3.39 Å) [1 more Ge at 3.95 Å]", "Pt1": "4 Ge at 2.54 Å, 4 Pt at 3.05 Å and 4 Sr at 3.39 Å", "Pt2": "4 Si at 2.45 Å, 1 Ge at 2.59 Å and 4 Sr at 3.33 Å", "Ge": "5 Pt (4 at 2.54 and 1 at 2.59 Å) and 4 Sr at 3.31 Å [1 more Sr at 3.95 Å]", "Si": "4 Pt at 2.45 Å, 4 Si at 3.05 Å and 4 Sr at 3.29 Å"}, "lowest_mixture_of_other_formulas": [{"formula": "SrPt2Ge2", "space_group": "P2_1/c", "share_of_atoms": 0.5, "formation_energy_eV_per_atom": -0.858, "structure_is_by_analogy": true}, {"formula": "SrPt2Si2", "space_group": "C2/c", "share_of_atoms": 0.5, "formation_energy_eV_per_atom": -1.004, "structure_is_from": "our own calculations"}], "energy_above_that_mixture_meV_per_atom": 20}, "notes_on_the_results": {"notes": ["Another structure of this formula, one from OQMD in space group P4/nmm too but with its atoms arranged differently, lies 9 meV per atom below the crystal. That structure has a formation energy of −0.919 eV per atom and 19.0 Å³ per atom, and is listed with 10 atoms in its primitive cell. On its own mesh of k-points, that structure's gap is zero in r²SCAN.", "No lower state came from starting with parallel or opposed spins."]}, "run_times": {"relaxation_and_ground_state": ["The learned potential PET-MAD, first guess at the structure, which DFT may not use (10 atoms): 18 s on 4 vCPUs (AMD EPYC).", "Our DFT code, r²SCAN single point, 9 runs (10 atoms): from 6 s (200 k-points, light settings) to 20 s (486 k-points) on 4 vCPUs (AMD EPYC), summing to 1.9 min.", "Our DFT code, r²SCAN single point, 3 runs (20 atoms, spin-polarised, light settings): from 13 s (100 k-points) to 15 s (96 k-points) on 16 vCPUs (AMD EPYC), summing to 43 s.", "Our DFT code, r²SCAN relaxation (10 atoms, 196 k-points, 5 steps): 18 s on 4 vCPUs (AMD EPYC).", "Our DFT code, r²SCAN single point with band energies (10 atoms, 256 k-points, bands at 126 k-points): 8 s on 16 vCPUs (AMD EPYC).", "Our DFT code, r²SCAN single point with density of states (10 atoms, 147 k-points, 1,176-point k-mesh for the density of states): 16 s on 4 vCPUs (AMD EPYC).", "Our DFT code, r²SCAN+SOC single point with density of states (10 atoms, 147 k-points, 1,176-point k-mesh for the density of states): 27 s on 16 vCPUs (AMD EPYC).", "Together these used 32 vCPU-minutes."]}}